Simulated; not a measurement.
{"formula": "ScPTe", "space_group": "Pmm2", "property": "electric field gradients and quadrupole couplings", "method": {"name": "r²SCAN+rVV10", "program": "dft", "known_error": "In our tests on 74 crystals, 83 quadrupole couplings of various elements lay typically 10% from the measured ones, and within 25% four times in five, though small ones can be far off."}, "notes": ["The gradients are for atoms at rest. Vzz is the tensor's principal value of largest size. A coupling is the size of eQVzz/h, for the isotope's tabulated quadrupole moment Q (Stone, IAEA, INDC(NDS)-0833, 2021). A site's number counts its element's sites in the structure's order.", "Spin–orbit coupling is left out, which can move the gradients at and beside Te. In our tests it moved some heavy elements' by next to nothing, and Bi's in Bi₂Se₃ by over half."], "caution": "Some of these results are doubtful; see the notes after them.", "values": {"sites": {"Sc": {"Vzz_1e21_V_per_m2": 2.01, "asymmetry": 0.14, "Vzz_axis": "along b", "isotope": "45Sc", "quadrupole_coupling_size_MHz": 10.7, "highest_NQR_line_MHz": 2.29}, "P1": {"Vzz_1e21_V_per_m2": -12.1, "asymmetry": 0.33}, "P2": {"Vzz_1e21_V_per_m2": -12.2, "asymmetry": 0.12}, "Te": {"Vzz_1e21_V_per_m2": -9.61, "asymmetry": 0.93}}}, "structure": {"cell": {"a": 3.585, "b": 11.15, "c": 3.725}, "sites": [["Sc", "2g", 0, 0.1915, 0], ["P", "1a", 0, 0, 0.5127], ["P", "1c", 0.5, 0, 0.9091], ["Te", "2h", 0.5, 0.314, 0.5021]], "relaxed_in": "r²SCAN+rVV10", "starting_structure": "a calculated one from the Alexandria database"}, "ground_state": {"method": "r²SCAN+rVV10", "program": "dft", "energy_above_hull_meV_per_atom": 118, "magnetic_order": "none"}, "notes_on_the_results": {"notes": ["At P1, P2 and Te, a coarser mesh of k-points may change the gradient by up to a quarter, or by 0.04 × 10²¹ V/m² where it is small.", "Where the asymmetry is near 1, Vzz's sign and axis say little."]}, "run_times": {"this_property": ["r²SCAN+rVV10 single point with electric field gradients, 2 runs (6 atoms): 17 s (1,248 k-points) and 31 s (2,720 k-points) on 16 vCPUs (Intel Xeon)."]}}